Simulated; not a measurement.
{"formula": "BaFeN3", "space_group": "Pmc2_1", "property": "band gap", "method": {"name": "HSE06, without phonons or spin–orbit coupling", "program": "dft", "known_error": "In our tests on 44 magnetic insulators of 3d metals, HSE06 missed the measured gap, mostly an edge of absorption, by 0.7 eV on average, and was usually too wide."}, "notes": ["Whether the gap is direct is judged in the zone of the magnetic cell, which is twice as large as the crystal's primitive cell and folds its bands.", "HSE06 can open a false gap in a magnetic chalcogenide, pnictide or intermetallic compound of V, Cr, Fe, Co or Ni that is really a metal, or make a real gap far too wide: in one of our tests three times the measured one.", "The remaining notes are on the crystal's structure and ground state.", "r²SCAN can choose the wrong magnetic order, or give one to a crystal that really has none."], "caution": "The crystal's structure or ground state is in some doubt; see the notes after the results.", "values": {"band_gap_eV": 1.09, "gap_type": "direct", "least_direct_gap_eV": 1.09}, "structure": {"cell": {"a": 4.003, "b": 7.531, "c": 5.818}, "sites": [["Ba", "2a", 0, 0.2154, 0], ["Fe", "2b", 0.5, 0.1276, 0.4872], ["N", "2b", 0.5, 0.0054, 0.7363], ["N", "2b", 0.5, 0.3523, 0.4243], ["N", "2b", 0.5, 0.4927, 0.914]], "relaxed_in": "r²SCAN", "starting_structure": "a calculated one from the Alexandria database"}, "ground_state": {"method": "r²SCAN", "program": "dft", "energy_above_hull_meV_per_atom": 109, "band_gap_eV": 0.64, "magnetic_order": "antiferromagnetic"}, "notes_on_the_results": {"notes": ["The remaining notes are on the crystal's structure and ground state.", "The crystal lies 109 meV per atom above another structure of this formula, one from Alexandria in space group Cmcm."]}, "run_times": {"this_property": ["HSE06 single point with band energies, 2 runs (20 atoms, 36 k-points, bands at 7 k-points, spin-polarised): 61 to 68 s each on 16 vCPUs (AMD EPYC).", "PBEsol+U single point, 2 runs (20 atoms, 8 k-points, spin-polarised): 8 to 9 s each on 4 vCPUs (AMD EPYC).", "PBEsol+U search for the lowest filling of the orbitals (20 atoms, 8 k-points, spin-polarised, light settings): 25 s on 4 vCPUs (AMD EPYC).", "Together these used 37 vCPU-minutes."]}}